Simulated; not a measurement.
{"fragment": "HfH(cyclo[CCHCHCHCH])(NH)", "formula": "HfC5H6N", "face": "HfN(100)", "about": "Part of a network of reactions for the thermal atomic layer deposition of HfN on itself. The slab was cut from the crystal at rev-vdW-DF2's lattice (a = 4.529 Å), and is 6.9 Å thick, with its lowest 50% of atoms held and Hf and N outermost. In rev-vdW-DF2 it had the lowest surface energy of 6 endings with the film's own formula, of 6 low-index faces that aren't polar, each in its smallest cell. In rev-vdW-DF2's tests of this slab with Cl, CO and an adatom, a finer k-mesh than the energies' moved an energy of adsorption by up to 0.02 eV (1.1%), a wider cell (where the site was the same) by 0.01 eV (0.6%), and more held layers by 0.07 eV (3.0%), where the percentages are of those energies' mean size. Its low work function can bring the program's warning of density in the vacuum, but 7.5 Å more vacuum moved the energies of NH₃, NH₂ and Br by at most 0.001 eV (0.1% of their binding). Vibrations are taken on a rigid slab, so by the reduced mass the stretch of a bond to one of its N, other than H's, can be a quarter or more too low.", "method": "Plane-wave PAW DFT. rev-vdW-DF2 made the structures and vibrations, from starts that learned potentials proposed, and r²SCAN+rVV10, optB88-vdW and RPBE are single points on those structures. optB88-vdW is close kin to rev-vdW-DF2, so their agreement shows little, and RPBE has no dispersion, so it binds large fragments too weakly. A star marks what is adsorbed. Each fragment is alone in its cell on a clean face, where a film that grows is crowded and rough. Energies are electronic, with no zero-point energy unless they say so. The slab is Hf40N40, with its lowest 40 atoms held, in a cell of 1.03 nm² by 25 Å, with a dipole correction. Its k-mesh is 2×2 shifted for structures and 3×3 for energies, which are extrapolated from a Gaussian smearing of 0.2 eV. Each energy had a search for lower electronic states. rev-vdW-DF2's also tested for a magnet, and the other methods have spin only where it found one. Free molecules and solids were relaxed in rev-vdW-DF2 too, in cells and meshes of their own, and each method has one cutoff for them and the slab. Atoms count as bonded within 1.22 times the sum of their covalent radii plus 0.1 Å, and hollows of different stacking aren't told apart. Wavenumbers are with the slab held still, so by the reduced mass the stretch of a bond to one of its atoms is too low, by up to about half where that atom is much the lighter.", "search": "The learned potential PET-MAD relaxed 112 starts, which were made by docking it at random sites. It then tried 96 changes to the lowest. Another learned potential relaxed 144 more starts. DFT relaxed 3 of the proposed structures.", "known_errors": ["Against 9 binding energies of H, O and small molecules on Ru, Rh and Ir, derived from measurements, the mean absolute error was 0.33 eV (29% of the mean size) in rev-vdW-DF2, 0.49 (43%) in r²SCAN+rVV10, 0.33 (29%) in optB88-vdW and 0.29 (25%) in RPBE. In rev-vdW-DF2, all of them were too strong. RPBE's error is mostly that of NH₃ and two alkanes, which it binds too weakly or not at all. In rev-vdW-DF2, 7 differences between them of over 0.2 eV (0.61 on average) were 25% off, and 100% had the right sign. So rev-vdW-DF2 missed our pass mark (0.2 eV and 25%, with differences under 50% off and 85% right in sign). Trends between faces are barely tested. No measured case had a halogen, a precursor or a large ligand, or was on Mo or a compound.", "In all 26 whole reactions that were checked against tabulated enthalpies (of metal halides, carbonyls and RuO₄), all four methods put the way from the gaseous precursor to the film too far uphill, by a mean 1.6 to 1.9 eV a molecule (47% to 57% of the mean size). Their spread doesn't show this error, and how it's shared among the steps is unknown.", "A random 75 early fragments were searched again, about three times as hard and from another seed. In rev-vdW-DF2 that found a state over 0.1 eV lower (3% of a mean formation energy) in 6 of them, by at most 0.8 eV. The larger ones among them had had about 50 to 65 starts on PET-MAD, where later ones have 112."], "first_starts_that_became_something_else_on_PET-MAD": {"HfH(CHCHCHCHC)(NH)*": 1, "HfCp(NH)*": 1}, "formation_energy_eV": {"reaction": "Hf(solid) + 5 CH4(g) + NH3(g) → HfH(cyclo[CCHCHCHCH])(NH)* + 8.5 H2(g)", "rev-vdW-DF2": 2.03, "r²SCAN+rVV10": 2.15, "optB88-vdW": 1.69, "RPBE": 3.89, "range": "2.20 eV, 90% of their mean size (0.46 eV without RPBE)", "signs": "agree"}, "in_rev-vdW-DF2": {"bonded": "Hf to 4 Hf and 1 N; C to 1 Hf; H to 1 Hf; N to 1 Hf", "bonds_to_the_slab_Å": {"Hf1–N(s)": [2.17], "Hf1–Hf(s)": [3.06, 3.13, 3.31, 3.38], "C2–Hf(s)": [2.31], "H11–Hf(s)": [2.04], "N12–Hf(s)": [2.16]}, "own_bonds_Å": {"Hf1–C2": 2.41, "Hf1–C3": 2.49, "C2–C3": 1.43, "Hf1–C5": 2.56, "C3–C5": 1.43, "Hf1–C7": 2.51, "C5–C7": 1.42, "Hf1–C9": 2.4, "C2–C9": 1.46, "C7–C9": 1.43, "Hf1–H11": 1.94, "Hf1–N12": 1.99}, "bader_charge_e": -0.99, "bader_charges_e": {"Hf1": 1.96, "C2": -0.54, "C3": -0.17, "C5": -0.17, "C7": -0.18, "C9": -0.26, "N12": -1.47}, "work_function_eV": {"clean": 2.87, "with_it": 3.24}, "d_band_centre_of_the_bonded_atoms_when_clean_eV": 1.44, "largest_move_of_a_slab_atom_Å": 0.24, "wavenumbers_cm-1": "54 70 88 137 156 164 190 258 312 358 398 456 583 591 608 651 663 757 774 819 836 840 862 991 1005 1039 1088 1096 1140 1244 1315 1365 1398 1438 3027 3094 3112 3127 3444", "poses_and_their_eV_above_it_on_the_structures_mesh": [["Hf to 4 Hf and 1 N; C to 1 Hf; H to 1 Hf; N to 1 Hf", 0.0], ["Hf to 4 Hf and 1 N; C to 1 Hf; H to 1 Hf; N to 1 Hf", 0.07]], "structure_Å": "Hf1 0.00 0.00 2.20; C2 -0.53 -2.35 2.33; C3 -1.32 -1.76 3.36; H4 -2.41 -1.66 3.34; C5 -0.50 -1.22 4.39; H6 -0.84 -0.70 5.29; C7 0.85 -1.47 4.04; H8 1.73 -1.21 4.64; C9 0.84 -2.17 2.79; H10 1.72 -2.62 2.33; H11 -1.80 0.68 1.97; N12 1.06 1.68 2.23; H13 1.56 2.35 2.81; Hf(s) -2.01 0.82 -0.05; Hf(s) 1.14 1.89 0.08; Hf(s) 2.14 -1.26 -0.09; Hf(s) -0.97 -2.33 0.06; N(s) 0.07 -0.20 0.04"}, "run_times": ["a search for a fragment's poses with the learned potential PET-MAD (93 atoms): 514 s on 16 vCPUs (AMD EPYC).", "relaxations with a learned potential, and not DFT (93 atoms): 44 s on one shared H100.", "rev-vdW-DF2 relaxation of a slab, 4 runs (80 to 93 atoms): 41 to 460 s each on 16 vCPUs (AMD EPYC, Intel Xeon).", "rev-vdW-DF2 single point on a slab, with a search for lower electronic states, 3 runs (80 to 93 atoms): 50 to 641 s each on 16 vCPUs (AMD EPYC, Intel Xeon).", "r²SCAN+rVV10 single point on a slab, with a search for lower electronic states, 2 runs (80 to 93 atoms): 180 to 185 s each on 16 vCPUs (AMD EPYC).", "optB88-vdW single point on a slab, with a search for lower electronic states, 2 runs (80 to 93 atoms): 68 to 101 s each on 16 vCPUs (AMD EPYC).", "RPBE single point on a slab, with a search for lower electronic states, 2 runs (80 to 93 atoms): 60 to 73 s each on 16 vCPUs (AMD EPYC).", "rev-vdW-DF2 force constants of an adsorbate by finite differences in the DFT code, 3 runs (93 atoms): 862 to 1,858 s each on 16 vCPUs (AMD EPYC, Intel Xeon)."]}